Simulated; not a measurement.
{"formula": "GeAt2", "space_group": "P-3m1", "property": "effective masses", "method": {"name": "r²SCAN+rVV10 without spin–orbit coupling or phonons, as the bare bands' conductivity masses, averaged over each edge's carriers at 300 K", "program": "The DFT code and BoltzTraP2 26.3.1", "known_error": "Without spin–orbit coupling, masses in compounds of Tl, Pb, Bi, Po or At can be far off, and in our tests on two lead chalcogenides were about four times the measured ones or more."}, "notes": ["A carrier's mass is the harmonic mean over directions.", "The distance to the next band is the least at one k-point, among the states within 0.1 eV of the edge.", "Spin–orbit coupling on its heavy atoms can change the masses markedly.", "Coordinates of k are in the reciprocal axes of the conventional cell.", "The remaining notes are on the crystal's structure and ground state.", "Nearly all the compounds of At from which the hull is built are copies of like elements' compounds, so a missing competing phase is likelier than usual.", "Spin–orbit coupling, left out unless a result names it, is strong in At. In our r²SCAN tests it raised four astatides' formation energies by 0.2 eV per At atom, lowered KAtF₄'s by as much, and narrowed the astatides' gaps by up to 0.9 eV.", "The gap in r²SCAN+rVV10 is typically 20 to 30% too narrow, by our tests.", "With spin–orbit coupling a gap in r²SCAN+rVV10 is usually too narrow, so it needn't be nearer the real one than the gap without."], "structure": {"cell": {"a": 4.315, "c": 7.034}, "sites": [["Ge", "1a", 0, 0, 0], ["At", "2d", "1/3", "2/3", 0.2578]], "relaxed_in": "r²SCAN+rVV10", "starting_structure": "a guess, made by putting other elements into another crystal's structure, with its cell estimated from like compounds, by learned potentials and a fit to DFT's volumes"}, "values": {"electron_mass_mₑ": 0.2, "electron_masses_by_direction_mₑ": {"in the ab plane": 0.15, "along c": 0.53}, "electron_density_of_states_mass_mₑ": 0.22, "effective_density_of_conduction_states_at_300_K_per_cm3": 2.6e+18, "conduction_bottom_at": "A", "distance_to_the_next_conduction_band_eV": 0.84, "hole_mass_mₑ": 0.8, "hole_masses_by_direction_mₑ": {"in the ab plane": 0.78, "along c": 0.84}, "hole_density_of_states_mass_mₑ": 3.9, "effective_density_of_valence_states_at_300_K_per_cm3": 2e+20, "valence_top_at": "near k = (0.08, 0, 0.45)", "distance_to_the_next_valence_band_eV": 0.69}, "ground_state": {"method": "r²SCAN+rVV10", "program": "dft", "energy_above_hull_meV_per_atom": 0, "magnetic_order": "none"}, "run_times": {"this_property": ["r²SCAN+rVV10 single point with band energies, 7 runs (3 atoms, 108 k-points): from 10 s (bands at 1 k-point) to 40 s (bands at 320 k-points) on 4 vCPUs (Intel Xeon), summing to 3.0 min.", "BoltzTraP2, band interpolation and Boltzmann transport (3 atoms, 2 bands, 633 irreducible k-points): 46 s on 4 vCPUs (AMD EPYC).", "Together these used 15 vCPU-minutes."]}}